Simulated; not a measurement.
{"series": "dissociative adsorption, as the face changes (reaction: Si₃H₈(g) → SiH(SiH₃)₂* + H*; crystal: Si; cover of the other sites: H)", "what_changes": "the face", "about": "These values are gathered from the members' own records, and the series may have further members that aren't given here. A pair of members is compared in the methods that have both. The methods disagree on it if two put it in opposite orders, each by more than any stated margin, and it's otherwise too close to tell if one is within that margin. Signs are counted likewise. A percentage is null where the mean size is within the margin. Agreement between methods doesn't show that they're right.", "quantities": [{"quantity": "the barrier from the lowest earlier minimum on the surface to the saddle, in eV"}, {"quantity": "the largest rise on the whole way from the reactants to the products, any desorption included, in eV"}, {"quantity": "the saddle's energy from the gas, in eV"}, {"quantity": "the adsorption energy, in eV", "methods_and_checks": [{"for": ["(001)-2×1 with rebonded SB steps, at two neighbouring rebonded atoms at a step's foot (bare Si and bare Si)", "(001)-2×1 with unrebonded SB steps, at two neighbouring atoms of a step's edge (bare Si and bare Si)", "(111), at two neighbouring top atoms (bare Si and bare Si)"], "about": "Plane-wave PAW DFT on slabs in the DFT code, with no zero-point terms. A learned potential proposed the structures, r²SCAN+rVV10 converged them, and any other method is a single point on those. This sort of step missed our check against measurements. Against 3 measured activation energies of hydrides' and HCl's sticking on Si(001) and Ge(001), with zero-point terms added and the lowest of our mechanisms for each, r²SCAN+rVV10 was off by 0.33 eV on average (98% of their mean size), and too low in each. On the same structures the error was 0.26 eV (77%) in HSE06-D3(BJ), 0.21 eV (62%) in rev-vdW-DF2, 0.19 eV (57%) in RPBE. An apparent activation energy of sticking is only a rough measure of the saddle's energy from the gas. RPBE has no dispersion term, so can put a state that dispersion binds, as it does a large adsorbed molecule, far too high. The methods' agreement is therefore also counted without it."}, {"for": ["(001)-2×1, at the two atoms of one dimer (bare Si and bare Si)", "(110), at two bonded surface atoms (bare Si and bare Si)"], "about": "Plane-wave PAW DFT on slabs in the DFT code, with no zero-point terms. A learned potential proposed the structures, r²SCAN+rVV10 converged them, and any other method is a single point on those. This sort of step missed our check against measurements. Against 3 measured activation energies of hydrides' and HCl's sticking on Si(001) and Ge(001), with zero-point terms added and the lowest of our mechanisms for each, r²SCAN+rVV10 was off by 0.33 eV on average (98% of their mean size), and too low in each. On the same structures the error was 0.26 eV (77%) in HSE06-D3(BJ), 0.21 eV (62%) in rev-vdW-DF2, 0.19 eV (57%) in RPBE. An apparent activation energy of sticking is only a rough measure of the saddle's energy from the gas. RPBE has no dispersion term, so can put a state that dispersion binds, as it does a large adsorbed molecule, far too high. The methods' agreement is therefore also counted without it. A value “on a cluster” is a hybrid's on the slab, corrected to the named method on a cluster that is cut from it, and so isn't independent of that hybrid's."}], "members": [{"member": "(001)-2×1 with rebonded SB steps, at two neighbouring rebonded atoms at a step's foot (bare Si and bare Si)", "r²SCAN+rVV10": -0.59, "HSE06-D3(BJ)": -0.87, "rev-vdW-DF2": -0.81, "RPBE": 0.22}, {"member": "(001)-2×1 with unrebonded SB steps, at two neighbouring atoms of a step's edge (bare Si and bare Si)", "note": "Its own record lists a doubt. The program warned of one of its states in rev-vdW-DF2.", "r²SCAN+rVV10": -0.46, "HSE06-D3(BJ)": -0.75, "rev-vdW-DF2": -0.49, "RPBE": 0.49}, {"member": "(001)-2×1, at the two atoms of one dimer (bare Si and bare Si)", "r²SCAN+rVV10": -0.6, "CCSD(T) on a cluster": -0.64, "HSE06-D3(BJ)": -0.89, "rev-vdW-DF2": -0.58, "RPBE": 0.19, "ωB97M-V on a cluster": -0.77}, {"member": "(110), at two bonded surface atoms (bare Si and bare Si)", "r²SCAN+rVV10": -0.62, "CCSD(T) on a cluster": -0.65, "HSE06-D3(BJ)": -0.84, "rev-vdW-DF2": -0.61, "RPBE": 0.24, "ωB97M-V on a cluster": -0.73}, {"member": "(111), at two neighbouring top atoms (bare Si and bare Si)", "note": "Its own record lists a doubt.", "r²SCAN+rVV10": -0.39, "HSE06-D3(BJ)": -0.63, "rev-vdW-DF2": -0.66, "RPBE": 0.15}], "agreement": {"margin": 0.03, "all methods but RPBE and CCSD(T) on a cluster and ωB97M-V on a cluster": {"on_each_member's_sign": {"agree": 5, "disagree": 0}, "on_each_pair's_order": {"agree": 4, "disagree": 3, "too_close_to_tell": 3}}, "all methods": {"on_each_member's_sign": {"agree": 0, "disagree": 5}, "on_each_pair's_order": {"agree": 3, "disagree": 4, "too_close_to_tell": 3}}, "HSE06-D3(BJ) against r²SCAN+rVV10": {"on_each_member's_sign": {"agree": 5, "disagree": 0}, "on_each_pair's_order": {"agree": 7, "disagree": 0, "too_close_to_tell": 3}, "mean_difference": -0.264, "mean_absolute_difference_as_percent_of_the_mean_size": 49.6, "mean_absolute_difference_in_changes_between_members_as_percent_of_their_mean_size": 31.7}, "rev-vdW-DF2 against r²SCAN+rVV10": {"on_each_member's_sign": {"agree": 5, "disagree": 0}, "on_each_pair's_order": {"agree": 4, "disagree": 3, "too_close_to_tell": 3}, "mean_difference": -0.098, "mean_absolute_difference_as_percent_of_the_mean_size": 20.7, "mean_absolute_difference_in_changes_between_members_as_percent_of_their_mean_size": 135.0}, "RPBE against r²SCAN+rVV10": {"on_each_member's_sign": {"agree": 0, "disagree": 5}, "on_each_pair's_order": {"agree": 3, "disagree": 4, "too_close_to_tell": 3}, "mean_difference": 0.79, "mean_absolute_difference_as_percent_of_the_mean_size": 148.5, "mean_absolute_difference_in_changes_between_members_as_percent_of_their_mean_size": 148.3}, "CCSD(T) on a cluster against r²SCAN+rVV10": {"on_each_member's_sign": {"agree": 2, "disagree": 0}, "on_each_pair's_order": {"agree": 0, "disagree": 0, "too_close_to_tell": 1}, "mean_difference": -0.035, "mean_absolute_difference_as_percent_of_the_mean_size": 5.7, "mean_absolute_difference_in_changes_between_members_as_percent_of_their_mean_size": null}, "ωB97M-V on a cluster against r²SCAN+rVV10": {"on_each_member's_sign": {"agree": 2, "disagree": 0}, "on_each_pair's_order": {"agree": 0, "disagree": 0, "too_close_to_tell": 1}, "mean_difference": -0.14, "mean_absolute_difference_as_percent_of_the_mean_size": 23.0, "mean_absolute_difference_in_changes_between_members_as_percent_of_their_mean_size": null}}}, {"quantity": "the reaction energy, in eV", "methods_and_checks": [{"for": ["(001)-2×1 with rebonded SB steps, at two neighbouring rebonded atoms at a step's foot (bare Si and bare Si)", "(001)-2×1 with unrebonded SB steps, at two neighbouring atoms of a step's edge (bare Si and bare Si)", "(111), at two neighbouring top atoms (bare Si and bare Si)"], "about": "Plane-wave PAW DFT on slabs in the DFT code, with no zero-point terms. A learned potential proposed the structures, r²SCAN+rVV10 converged them, and any other method is a single point on those. This sort of step missed our check against measurements. Against 3 measured activation energies of hydrides' and HCl's sticking on Si(001) and Ge(001), with zero-point terms added and the lowest of our mechanisms for each, r²SCAN+rVV10 was off by 0.33 eV on average (98% of their mean size), and too low in each. On the same structures the error was 0.26 eV (77%) in HSE06-D3(BJ), 0.21 eV (62%) in rev-vdW-DF2, 0.19 eV (57%) in RPBE. An apparent activation energy of sticking is only a rough measure of the saddle's energy from the gas. RPBE has no dispersion term, so can put a state that dispersion binds, as it does a large adsorbed molecule, far too high. The methods' agreement is therefore also counted without it."}, {"for": ["(001)-2×1, at the two atoms of one dimer (bare Si and bare Si)", "(110), at two bonded surface atoms (bare Si and bare Si)"], "about": "Plane-wave PAW DFT on slabs in the DFT code, with no zero-point terms. A learned potential proposed the structures, r²SCAN+rVV10 converged them, and any other method is a single point on those. This sort of step missed our check against measurements. Against 3 measured activation energies of hydrides' and HCl's sticking on Si(001) and Ge(001), with zero-point terms added and the lowest of our mechanisms for each, r²SCAN+rVV10 was off by 0.33 eV on average (98% of their mean size), and too low in each. On the same structures the error was 0.26 eV (77%) in HSE06-D3(BJ), 0.21 eV (62%) in rev-vdW-DF2, 0.19 eV (57%) in RPBE. An apparent activation energy of sticking is only a rough measure of the saddle's energy from the gas. RPBE has no dispersion term, so can put a state that dispersion binds, as it does a large adsorbed molecule, far too high. The methods' agreement is therefore also counted without it. A value “on a cluster” is a hybrid's on the slab, corrected to the named method on a cluster that is cut from it, and so isn't independent of that hybrid's."}], "members": [{"member": "(001)-2×1 with rebonded SB steps, at two neighbouring rebonded atoms at a step's foot (bare Si and bare Si)", "note": "In RPBE another of its products lies lower.", "r²SCAN+rVV10": -2.83, "HSE06-D3(BJ)": -3.11, "rev-vdW-DF2": -2.83, "RPBE": -1.89}, {"member": "(001)-2×1 with unrebonded SB steps, at two neighbouring atoms of a step's edge (bare Si and bare Si)", "note": "Its own record lists a doubt.", "r²SCAN+rVV10": -2.55, "HSE06-D3(BJ)": -2.88, "rev-vdW-DF2": -2.57, "RPBE": -1.46}, {"member": "(001)-2×1, at the two atoms of one dimer (bare Si and bare Si)", "r²SCAN+rVV10": -2.69, "CCSD(T) on a cluster": -2.78, "HSE06-D3(BJ)": -2.91, "rev-vdW-DF2": -2.49, "RPBE": -1.7, "ωB97M-V on a cluster": -2.81}, {"member": "(110), at two bonded surface atoms (bare Si and bare Si)", "r²SCAN+rVV10": -2.58, "CCSD(T) on a cluster": -2.66, "HSE06-D3(BJ)": -2.77, "rev-vdW-DF2": -2.36, "RPBE": -1.52, "ωB97M-V on a cluster": -2.65}, {"member": "(111), at two neighbouring top atoms (bare Si and bare Si)", "note": "Its own record lists a doubt.", "r²SCAN+rVV10": -2.7, "HSE06-D3(BJ)": -2.97, "rev-vdW-DF2": -2.74, "RPBE": -1.89}], "agreement": {"margin": 0.03, "all methods but RPBE and CCSD(T) on a cluster and ωB97M-V on a cluster": {"on_each_member's_sign": {"agree": 5, "disagree": 0}, "on_each_pair's_order": {"agree": 7, "disagree": 1, "too_close_to_tell": 2}}, "all methods": {"on_each_member's_sign": {"agree": 5, "disagree": 0}, "on_each_pair's_order": {"agree": 6, "disagree": 2, "too_close_to_tell": 2}}, "HSE06-D3(BJ) against r²SCAN+rVV10": {"on_each_member's_sign": {"agree": 5, "disagree": 0}, "on_each_pair's_order": {"agree": 7, "disagree": 0, "too_close_to_tell": 3}, "mean_difference": -0.258, "mean_absolute_difference_as_percent_of_the_mean_size": 9.7, "mean_absolute_difference_in_changes_between_members_as_percent_of_their_mean_size": 50.0}, "rev-vdW-DF2 against r²SCAN+rVV10": {"on_each_member's_sign": {"agree": 5, "disagree": 0}, "on_each_pair's_order": {"agree": 7, "disagree": 1, "too_close_to_tell": 2}, "mean_difference": 0.072, "mean_absolute_difference_as_percent_of_the_mean_size": 3.6, "mean_absolute_difference_in_changes_between_members_as_percent_of_their_mean_size": 108.8}, "RPBE against r²SCAN+rVV10": {"on_each_member's_sign": {"agree": 5, "disagree": 0}, "on_each_pair's_order": {"agree": 7, "disagree": 0, "too_close_to_tell": 3}, "mean_difference": 0.978, "mean_absolute_difference_as_percent_of_the_mean_size": 36.6, "mean_absolute_difference_in_changes_between_members_as_percent_of_their_mean_size": 100.0}, "CCSD(T) on a cluster against r²SCAN+rVV10": {"on_each_member's_sign": {"agree": 2, "disagree": 0}, "on_each_pair's_order": {"agree": 1, "disagree": 0}, "mean_difference": -0.085, "mean_absolute_difference_as_percent_of_the_mean_size": 3.2, "mean_absolute_difference_in_changes_between_members_as_percent_of_their_mean_size": 9.1}, "ωB97M-V on a cluster against r²SCAN+rVV10": {"on_each_member's_sign": {"agree": 2, "disagree": 0}, "on_each_pair's_order": {"agree": 1, "disagree": 0}, "mean_difference": -0.095, "mean_absolute_difference_as_percent_of_the_mean_size": 3.6, "mean_absolute_difference_in_changes_between_members_as_percent_of_their_mean_size": 45.5}}}]}